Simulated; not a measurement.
{"formula": "Lu5Si3", "space_group": "P6_3/mcm", "property": "optical response and colour of a metal", "method": {"name": "r²SCAN", "program": "dft", "known_error": "In our tests on 21 metals, its reflectance near 633 nm missed the measured one by 4 percentage points in the median, but by 19 to 28 in copper, TiN and AuAl₂, and in an earlier test by 38 in VN."}, "notes": ["The spectrum is that of independent particles, without local fields or spin–orbit coupling. The free electrons' damping isn't calculated, but taken as 0.1 eV. The transitions between bands are smeared by 0.1 eV, and their lifetimes, which would smooth peaks and dips, are left out.", "A reflectance is a flat surface's at normal incidence, and the colour is that of its mirror reflection in daylight. They and ε are means over polarisations. The film is free-standing and has that mean ε, and the sunlight is AM1.5G. The sphere is far smaller than the wavelength, and a value for a range is a mean over photon energy.", "The lowest plasmon is taken as the first energy at which ε₁ rises through zero with an ε₂ under 2, or under 5 if that zero is sharp. The strongest peak of energy loss can lie far higher. Over 8 eV ε₁ often grazes zero, so the plasmon can be many eV wide, and another zero could have counted. Its energy hasn't been tested against measurement."], "structure": {"cell": {"a": 8.187, "c": 6.13}, "sites": [["Lu", "4d", "1/3", "2/3", 0], ["Lu", "6g", 0.2419, 0, 0.25], ["Si", "6g", 0.6056, 0, 0.25]], "relaxed_in": "r²SCAN", "starting_structure": "a measured one from the Crystallography Open Database"}, "values": {"unscreened_plasma_energy_of_free_electrons_eV": 2.14, "polarisation_of_plasmon_and_onset": "none, as they are those of the mean ε", "lowest_plasmon_eV": 15.51, "interband_onset_eV": null, "reflectance_percent": {"450 nm": 50, "550 nm": 49, "633 nm": 52, "650 nm": 52}, "permittivity_at_633_nm": {"ε1": 5.7, "ε2": 22}, "interband_ε2": {"0.5 eV": 28, "0.75 eV": 21, "1 eV": 19, "1.25 eV": 20, "1.5 eV": 18, "2 eV": 22, "3 eV": 13, "5 eV": 7.5}, "colour_CIELAB": {"L*": 76, "a*": 3, "b*": 0, "C*": 3}, "sunlight_absorbed_by_an_opaque_piece_percent": 50, "daylight_through_a_10_nm_film_percent": 25, "width_of_hyperbolic_range_eV": 0.0, "absorption_of_a_small_sphere_in_water_um2_per_um3": {"400 to 700 nm": 14, "700 to 1350 nm": 4.7}, "mean_interband_ε2_from_800_to_2500_nm": 21}, "ground_state": {"method": "r²SCAN", "program": "dft", "energy_above_hull_meV_per_atom": 0, "magnetic_order": "none"}, "notes_on_the_results": {"notes": ["The free electrons' plasma energy is 2.14 eV (2.1 across c and 2.2 along c). The mean ε₁ first rises through zero at 0.55 eV, but with an ε₂ of 27 that is too damped to count as a plasmon. The lowest zero that is sharp, or has little loss, is the plasmon at 15.51 eV.", "Up to 8 eV, the mean ε₂ of the transitions between bands has a local peak of 8.8 at 5.3 eV. It is already over 1 at 0.3 eV, the lowest energy that is looked at, so no onset is given. A clear window, in which it stays under 1 just above the plasmon, is looked for only where the plasmon lies under 5 eV.", "The absorption of a small sphere of it in water has no strong, clear peak between 0.5 and 5 eV, but rises to 52 μm² per μm³ by 5 eV. The sphere's plasmon needs ε₁ near −3.5 and a small ε₂.", "From 5.14 eV to 5.94 eV, ε₁ is negative for one polarisation and positive for another, and that is the widest of several such stretches. But to count as hyperbolic it has to be larger in size than ε₂ in both, and no such range is 0.05 eV wide. Within that stretch it comes nearest at 5.28 eV, where ε is 1.5 + 8.9i across c and −1.4 + 8.7i along c."]}, "run_times": {"this_property": ["r²SCAN single point with independent-particle optics (16 atoms, 189 k-points, 289 bands, k·p interpolation between the k-points): 3.8 min on 4 vCPUs (AMD EPYC)."]}}